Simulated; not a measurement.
{"formula": "Mo5Ge3", "space_group": "I4/mcm", "property": "surface energy and work function", "of": {"face": "(1 0 1)", "termination": "Mo, with Ge at 0.40 Å beneath it as cut"}, "method": {"name": "r²SCAN on a slab", "program": "dft", "known_error": "In our r²SCAN tests, work functions were 0.2 eV too low on average and up to 0.7 (37 faces of 16 crystals), and five elements' mean surface energies within 21% of measurement; compounds' are untested."}, "notes": ["The surface stress is rough: in our test on one face of a metal, it went from 0.8 to 1.9 N/m with the mesh and the thickness.", "The cut breaks 29.5 Mo–Ge (2.62 to 2.82 Å), 27.6 Mo–Mo (2.48 to 3.38 Å) and 1.8 Ge–Ge (2.48 Å) bonds per nm², for the two new faces together.", "The slab is bare and stoichiometric. A learned potential (PET-OMat) chose its cut and starting positions, from which r²SCAN relaxed it. A reconstruction may have been missed, and no other thickness was tried."], "values": {"surface_energy_J_per_m2": 1.83, "work_function_eV": 4.41, "tensile_surface_stress_averaged_over_directions_N_per_m": 2.9, "outer_atoms_move_out_from_slab_middle_A": {"Mo": -0.39}}, "structure": {"cell": {"a": 9.847, "c": 4.958}, "sites": [["Mo", "4b", 0, 0.5, 0.25], ["Mo", "16k", 0.0775, 0.23, 0], ["Ge", "4a", 0, 0, 0.25], ["Ge", "8h", 0.1678, 0.6678, 0]], "relaxed_in": "r²SCAN", "starting_structure": "a calculated one from the Materials Project", "slab": {"atoms": 48, "thickness_A": 13.3, "surface_cell": {"a": 7.39, "b": 7.39, "gamma": 83.5}}}, "ground_state": {"method": "r²SCAN", "program": "dft", "energy_above_hull_meV_per_atom": 47, "magnetic_order": "none"}, "run_times": {"this_property": ["The learned potential PET-OMat, first guess at the structure, which DFT may not use (16 atoms): 9 s on 4 vCPUs (AMD EPYC).", "The learned potential PET-OMat, screening and relaxations of candidate slabs, 3 runs (at most 112 atoms): from 53 s (1 face) to 3.9 min (12 faces) on 16 vCPUs (AMD EPYC), summing to 5.8 min.", "r²SCAN relaxation in a fixed cell, 3 runs (cell with vacuum): from 48 s (48 atoms, 25 k-points, 6 steps) to 76 s (32 atoms, 64 k-points, 6 steps) on 16 vCPUs, summing to 3.2 min.", "r²SCAN relaxation in a fixed cell (64 atoms, 20 k-points, cell with vacuum, 6 steps): 5 s on one H100 GPU.", "r²SCAN single point, 4 runs: from 2.0 min (16 atoms, 960 k-points) to 6.7 min (48 atoms, 66 k-points, cell with vacuum) on 4 vCPUs, summing to 14 min.", "r²SCAN single point, 2 runs (cell with vacuum): 4 s (32 atoms, 121 k-points) and 6 s (64 atoms, 48 k-points) on one H100 GPU.", "r²SCAN single point, 2 runs: 2.1 min (32 atoms, 480 k-points) and 3.2 min (48 atoms, 64 k-points, cell with vacuum) on 16 vCPUs.", "Together these used 4.7 vCPU-hours and 15 s of an H100.", "These runs were for 4 cuts of its faces together."]}}